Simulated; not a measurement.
{"formula": "MnZn2H5", "space_group": "Imm2", "property": "relaxed structure and formation energy", "method": {"name": "r²SCAN", "program": "dft", "known_error": "On compounds other than oxides and halides in our tests, it missed measured formation enthalpies by 0.06 eV per atom and volumes by 1.6% on average. Its competing phases and elements may have used any of our builds. Put on one zero, their energies agreed within 0.13 meV per atom in nine of ten, but about one magnetic run in fifty ended in another state."}, "notes": ["A learned potential took the relaxation's first steps, and DFT finished it. No distortion of lower symmetry was looked for, except any that an order of spins or orbitals brings, so the crystal may be unstable against one.", "The hull is built from a list of measured and predicted phases of these elements, in the same method. Most of those were relaxed by a learned potential and then loosely by DFT, which in a few left the potential's cell as it was.", "In our tests the cohesive energies of 22 transition metals missed by 0.4 eV per atom on average, and a compound carries its elements' errors in proportion.", "The formation energy leaves out zero-point energy, which matters with so much hydrogen.", "A label such as H1 counts that element's sites, in the structure's order.", "Our list of phases has no other structure of this formula, so none was compared."], "structure": {"cell": {"a": 3.193, "b": 6.461, "c": 6.147}, "sites": [["Mn", "2a", 0, 0, 0], ["Zn", "4d", 0, 0.2821, 0.2857], ["H", "2a", 0, 0, 0.2684], ["H", "2a", 0, 0, 0.7358], ["H", "2b", 0, 0.5, 0.5861], ["H", "4d", 0, 0.254, 0.9865]], "relaxed_in": "r²SCAN", "before_relaxation": {"source": "a calculated one from the Alexandria database", "space_group": "Imm2", "cell": {"a": 3.199, "b": 6.537, "c": 6.184}, "sites": [["Mn", "2a", 0, 0, 0], ["Zn", "4d", 0, 0.2822, 0.2839], ["H", "2a", 0, 0, 0.2676], ["H", "2a", 0, 0, 0.7357], ["H", "2b", 0, 0.5, 0.5948], ["H", "4d", 0, 0.2523, 0.9844]]}}, "values": {"formation_energy_eV_per_atom": 0.012, "energy_above_hull_meV_per_atom": 52, "cohesive_energy_eV_per_atom": 2.22, "band_gap_eV": 0.94, "gap_is_direct": true, "least_direct_gap_eV": 0.94, "density_g_per_cm3": 4.99, "volume_Å3_per_atom": 7.93, "magnetic_order": "none", "dimensions_of_bonding": 3, "is_polar": true, "nearest_neighbours_Å": {"Mn–H": 1.62, "Zn–H": 1.83}, "neighbours": {"Mn": "6 H at 1.62 to 1.68 Å and 6 Zn (4 at 2.50 and 2 at 2.53 Å) [MnH₆ octahedron, angles 72 to 108°]", "Zn": "7 H at 1.83 to 2.32 Å and 3 Mn (2 at 2.50 and 1 at 2.53 Å)", "H1": "1 Mn at 1.65 Å and 2 Zn at 1.83 Å", "H2": "1 Mn at 1.62 Å and 4 Zn at 2.15 Å", "H3": "2 Mn at 1.68 Å (143° apart) and 2 Zn at 2.32 Å", "H4": "1 Mn at 1.64 Å and 3 Zn (1 at 1.85 and 2 at 2.03 Å)"}, "shortest_distances_of_other_pairs_Å": {"Zn–Zn": 2.82, "Mn–Mn": 3.19}, "lowest_mixture_of_other_formulas": [{"formula": "H2", "share_of_atoms": 0.625}, {"formula": "MnZn2", "space_group": "P6_3/mmc", "share_of_atoms": 0.375, "formation_energy_eV_per_atom": -0.105, "structure_is_by_analogy": true}], "energy_above_that_mixture_meV_per_atom": 52}, "notes_on_the_results": {"notes": ["Through its 6 H, Mn shares faces with 4 Zn, edges with 2 Zn, and corners with 2 Mn (Mn–H–Mn 143°). Through its 7 H, Zn shares faces with 2 Mn and 1 Zn, edges with 1 Mn and 2 Zn, and corners with 7 Zn.", "The formation energy is relative to antiferromagnetic δ-Mn (lower in r²SCAN than its usual form), hcp Zn and H₂ molecules.", "No moments survive from a start with parallel spins.", "The band gap is direct, at the zone-boundary point k = (0, 1, 0). Here k is in the reciprocal axes of the conventional cell.", "At its size, the gap in r²SCAN is typically 20 to 40% too narrow, by our tests, and can be under half the real one."]}, "run_times": {"relaxation_and_ground_state": ["The learned potential PET-OMat, first guess at the structure, which DFT may not use (8 atoms): 8 s on 4 vCPUs (Intel Xeon).", "r²SCAN single point, 3 runs (8 atoms): from 10 s (144 k-points, spin-polarised) to 12 s (648 k-points) on 4 vCPUs (Intel Xeon), summing to 33 s.", "r²SCAN relaxation (8 atoms, 320 k-points, 6 steps): 15 s on 4 vCPUs (Intel Xeon).", "r²SCAN single point with band energies, 3 runs (8 atoms, 375 k-points): from 10 s (bands at 20 k-points) to 19 s (bands at 378 k-points) on 4 vCPUs (Intel Xeon), summing to 39 s.", "Together these used 6.3 vCPU-minutes."]}}